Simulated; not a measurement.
{"title": "Selective deposition: MoO₂Cl₂ [dichlorodioxomolybdenum] on a layer of the inhibitor aniline on aminated monoclinic HfO₂(001), with 3.8 bridging NH₂ and 3.8 bridging OH per nm²", "layer": {"each_molecule_binds_by": "aniline + NH₂* → C₆H₆N* + NH₃", "molecules_in_the_full_cell": 4, "molecules_per_nm2": 3.8, "note": "The layer is taken as given here, whether or not it would form and last at a process's temperature."}, "notation": "A star marks what is bound to the surface, and an inhibitor's group is written as its formula in square brackets.", "series": [{"series": "Selective deposition: MoO₂Cl₂ [dichlorodioxomolybdenum] on a layer of aniline on each surface", "what_changes": "the surface"}, {"series": "Selective deposition: each precursor on a layer of aniline on aminated monoclinic HfO₂(001), with 3.8 bridging NH₂ and 3.8 bridging OH per nm²", "what_changes": "the precursor"}, {"series": "Selective deposition: MoO₂Cl₂ [dichlorodioxomolybdenum] on a layer of each inhibitor on aminated monoclinic HfO₂(001), with 3.8 bridging NH₂ and 3.8 bridging OH per nm²", "what_changes": "the inhibitor"}], "method": {"slab": "The slab was cut from the bulk crystal, with 4 trilayers, of which the lowest is held. NH₃ was split on it, at places that were sought with the learned potential PET-MAD and ranked in r²SCAN+rVV10. Its back has the same ending, which is held too. Learned potentials proposed the layer's packing. For this record DFT relaxed all but the 40 held atoms of the slab's 168 (Hf₃₂C₂₄H₄₀N₈O₆₄), in a periodic cell of 10.18 by 10.37 Å at 90° (1.06 nm²) that is 35 Å high. Those atoms and that height are the full layer's.", "dft": "Plane-wave PAW DFT, with a cutoff of 540 eV (around which the plane waves fade out), the Γ point alone, Gaussian smearing of 0.01 eV and a dipole correction. Each gas is one molecule in a box, at the same cutoff. Structures were converged on r²SCAN+rVV10's own forces, to 0.05 eV/Å, or at worst 0.1, unless a doubt says otherwise, by our optimiser, in which a learned potential only chooses the next point. Each energy is then a single point with a search for lower electronic states, magnetic ones included. The values in HSE06-D3(BJ), optB88-vdW, rev-vdW-DF2 and ωB97M-V are such single points on r²SCAN+rVV10's structures, and not those methods' own minima or saddles.", "search": "The structures were proposed by the potential PET-MAD (PET-MAD-S 1.6, learned from r²SCAN without spin), with D3(BJ) added. For binding, the whole precursor was dropped on the layer from up to 32 starts, and the lowest were briefly annealed with the layer. A reaction's own start counts as bound too, unless the potential's way in to it has a hump that would hinder it. A lower start behind such a hump is noted, or listed as a reaction if it binds by over 1.8 eV. Each search's energies count from the lowest, in DFT, of a few forms of the layer alone, among them any lower one that it had itself made. These reactions were searched, unless a note says otherwise: the sort that is fastest on the clean face and up to two others, at the roomiest places that the layer leaves, and the likeliest of a few sorts of attack on the inhibitor. For each, the precursor was lowered into the layer from up to 32 starts, held with its bonds half made, and annealed. The lowest structures were climbed to saddles, or scanned along those bonds. Where the top was low, the precursor was also drawn back out by stages, to look for a higher point on its way in. DFT then converged the best path's top and its products, but didn't follow the path between them. A saddle has a negative curvature in DFT along the reacting bonds, and may have soft unstable motions besides. Where none was reached, the top is a structure that springs held, without the springs' energy, which can lie above or below the true saddle. Where the way in has a top too, the values are for the one whose free energy at 500 K is estimated to be higher, and each rate takes whichever is higher by its own method and temperature. A second learned potential also annealed some of the best structures, and its structure is used where DFT found that clearly lower. A lower pose or path, or another reaction altogether, may exist.", "states": "All of these are r²SCAN+rVV10's, unless a key names another method. An atom's number is its place in the cell, and a bonded neighbour is any atom within about 1.3 times the sum of the covalent radii, which at a saddle can be a mere contact. Energies count from the surface before the step, with any arriving gas far away. A slab's gap and edges are those of the whole thin slab at its k-points, surface states and underside included, so they aren't the material's own. The dipole is the whole cell's, and is positive where its positive end is on top. The room above a site is the mean distance to the inhibitors' nearest heavy atom from points 1.5, 3 and 4.5 Å above it, each counted up to 6 Å. Positions are those of the precursor and the atoms that hold it, with the vacuum along +z.", "rates": "Rates are by transition-state theory, from each named method's energies on r²SCAN+rVV10's structures, with a value for each temperature. The spread is the range of the methods' logarithms. rev-vdW-DF2 and optB88-vdW are close kin, so their agreement shows little. Gases are ideal, with their translation, rigid rotation, symmetry number and spin. Calculated vibrations are r²SCAN+rVV10's harmonic ones, of the whole molecule and of the surface's light atoms that it engages. A small imaginary one counts as real, and any under 50 cm⁻¹ is raised to that. Vibrations from the clean face are r²SCAN+rVV10's harmonic ones for the same sort of state without the inhibitor, so they leave out any entropy that crowding takes. Estimated vibrations come from a rule of ours, which turns a gas's rigid motions into soft vibrations and is fitted to calculated ones, so their prefactors are only typical ones. On 919 calculated states, most of them outside that fit, it misses the free energy's thermal part by 12% on average (about 13-fold in a rate at 280 °C), and by far more with bulky ligands, so it's shifted to match a like calculated state where there is one. Every site is taken to cover 0.2 nm², to match the calculated one, to ignore its neighbours and to trap each molecule that strikes it while it's empty. Desorption follows from that by detailed balance. “At once” marks a constant over kT/h, about 10¹³ s⁻¹, where this theory fails and no spread is given. A reaction's rate is how fast an unreacted site is converted for good, if that were its only reaction. A product can fall back until its by-product leaves, or until a further step uses it up, which is assumed to take a second. Only the time that a site spends unreacted is counted, so a rate can exceed that step's. The rate includes the wait for a molecule, so it can't exceed the collisions, and methods that all reach that limit may still differ on the barrier. Tunnelling, other conformers and a weakly bound molecule's free gliding are left out, so the spread isn't the whole error. These are single steps on an ideal face, and not rates of growth."}, "known_errors": ["This method's transition states missed our check against measurements: r²SCAN+rVV10 put 18 of 19, mostly of small molecules on silicon and metals, lower against the gas than experiments do, and was off by 0.38 eV on average (76% of their mean size, or 3.7 decades in a rate at 250 °C), and rev-vdW-DF2 by 0.30 eV (59%). A second check judged r²SCAN+rVV10's mean errors by pass marks that we fixed beforehand. Its measurements are mostly of small molecules, and its desorptions mostly of weakly bound ones, near 200 K. The 55 free-energy barriers to desorption from metals were 22% off, mostly too high, which passes, but is no better than guessing one value for all (rev-vdW-DF2 was 30% off, mostly too low, and misses). Without Au and Ag r²SCAN+rVV10's error is 32%, which would miss. The 31 on bare oxides and graphite were 18% off, which passes (rev-vdW-DF2 was 29% off, and misses). The 20 prefactors of desorption were 1.5 decades off, mostly too high, which only just passes, but is no better than guessing one value for all. The 16 free-energy barriers to a first reaction on metals were 26% off, mostly too low, which misses (rev-vdW-DF2 was 26% off, mostly too low, and misses). The 14 free-energy barriers to a layer's decomposition on metals were 51% off, mostly too high, which misses, and is no better than guessing one value for all (rev-vdW-DF2 was 50% off, and misses). The worst was four times too high, in a perfect layer that left its fragments no free site, and 3 more layers gave no value. The 10 chances that a precursor reacts at a collision were 4.2 decades off, too high in 8, which misses, and is no better than guessing one value for all (rev-vdW-DF2 was 4.0 decades off, too high in 8, and misses). About half of those references are our estimates from the dose that saturates a face, whereas the calculation is for its best site. The 12 chances that H₂ or CH₄ reacts at a collision with a metal were 1.6 decades off, too high in 12, which passes (rev-vdW-DF2 was 1.0 decades off, too high in 10, and passes). The 43 full layers' densities were 27% off, which misses. On metals the outcome was right for 42 of 43 molecules that react on heating, and 18 of 27 that leave whole, which misses. Another 5 of its slowest cases hadn't ended. No rate was checked for a precursor of Mo, Ru or Hf, on a native oxide, or for any precursor on a layer.", "The layer is one packing in a small periodic cell, on an ideal slab, and a missing molecule repeats in every cell. A real layer has a range of gaps, and boundaries and dirt, and can spread aside to make room. A co-reactant can also change it, as by hydrolysing a silane's remaining ligands. So these numbers don't say whether a real film grows. No barrier in a layer has been checked against a measurement.", "Forty cases on layers were searched again, from another seed and with twice the effort. In r²SCAN+rVV10, 76 bound states moved by 0.06 eV on average (5% of the binding), and three were lower by 0.2 to 0.9 eV. 126 reactions' tops moved by 0.15 eV (13% of their mean distance from the gas's level): 12 were lower by 0.2 to 1.3 eV, and 14 higher by 0.2 to 1.0. So the fastest rate at 250 °C moved over a hundredfold on 17 of 75 faces. Both searches share their potentials and their rules for sites, and can miss the same path.", "Outside the rates, energies are electronic ones, extrapolated to no smearing, with no zero-point, thermal or entropy terms and no spin–orbit coupling. They hold for this slab and coverage, and the slab's size wasn't varied for this case.", "These are calculated steps on ideal slabs, and no forecast of whether or where a film grows, even where the methods agree. A rule that we built on such steps called 22 of 50 published cases of selective deposition rightly (44%), where always saying “no selectivity” gets 25.", "The nitrided HfO₂ slab isn't in its lowest form. The values here count from the slab as it was prepared, unless they say otherwise. We didn't test whether a state has taken a lower form."], "on_the_full_layer": {"doubts": ["Some of these results are doubtful; see the notes after them."], "the_layer_alone": {"room_above_the_roomiest_site_Å": 2.3, "gap_eV": {"r²SCAN+rVV10": 2.76, "HSE06-D3(BJ)": 3.55}, "band_edges_from_the_vacuum_eV": {"r²SCAN+rVV10": {"highest_filled": -5.36, "lowest_empty": -2.59}, "HSE06-D3(BJ)": {"highest_filled": -5.75, "lowest_empty": -2.2}}, "dipole_e_Å": -0.5}, "binding": {"value": {"quantity": "adsorption energy of the whole precursor, which is negative where it binds", "eV": {"r²SCAN+rVV10": -0.61, "HSE06-D3(BJ)": -0.72, "optB88-vdW": -0.64, "rev-vdW-DF2": -0.41}, "agreement": "The slab's 4 methods with dispersion agree on the sign, and span 0.31 eV, or 51% of r²SCAN+rVV10's value."}, "held_by": "no bond or hydrogen bond, going by distances", "shortest_distances_Å": {"its Mo to an inhibitor's C": 3.41}, "height_of_its_Mo_above_the_undisturbed_layer's_highest_heavy_atom_Å": 0.8, "bader_charge_of_the_bound_molecule_e": -0.06}, "reactions": [{"sort": "exchange of its Cl with the face's O–H", "equation": "O–H* + MoO₂Cl₂ → O–MoO₂Cl* + HCl"}, {"sort": "an attack at the N that anchors the inhibitor, with a ligand going to the face's Hf", "equation": "[C₆H₆N]* + MoO₂Cl₂ → Cl* + [C₆H₆N]MoO₂Cl", "outcome": "DFT converged a saddle. On the way in between the inhibitors, the potential found no hump that lay above both its own top of the reaction and a level 1.1 eV under the gas.", "doubts": ["Some of these results are doubtful; see the notes after them."], "values": [{"quantity": "energy of the saddle, from the layer and the gas apart", "eV": {"r²SCAN+rVV10": 0.39, "HSE06-D3(BJ)": 0.5, "optB88-vdW": 0.5, "rev-vdW-DF2": 0.74}, "agreement": "The slab's 4 methods with dispersion agree on the sign, and span 0.35 eV, or 90% of r²SCAN+rVV10's value."}, {"quantity": "barrier, from the bound precursor to the saddle", "eV": {"r²SCAN+rVV10": 1.0, "HSE06-D3(BJ)": 1.22, "optB88-vdW": 1.14, "rev-vdW-DF2": 1.15}, "agreement": "The slab's 4 methods with dispersion span 0.22 eV, or 22% of r²SCAN+rVV10's value."}, {"quantity": "reaction energy with all the products on the surface, from the layer and the gas apart", "eV": {"r²SCAN+rVV10": -0.39, "HSE06-D3(BJ)": -0.44, "optB88-vdW": -0.29, "rev-vdW-DF2": -0.01}, "agreement": "The slab's 4 methods with dispersion agree on the sign, and span 0.43 eV, or 110% of r²SCAN+rVV10's value."}, {"quantity": "reaction energy with its last product in the gas, from the layer and the gas apart", "eV": {"r²SCAN+rVV10": 0.2, "HSE06-D3(BJ)": 0.26, "optB88-vdW": 0.32, "rev-vdW-DF2": 0.15}, "agreement": "The slab's 4 methods with dispersion agree on the sign, and span 0.17 eV, or 85% of r²SCAN+rVV10's value."}], "notes": ["HSE06-D3(BJ)'s values are less sure, since the program warned of the reaction's top (dispersion reference change)."], "states": [{"state": "the reaction's top", "energy_eV": 0.39, "lengths_Å": {"Mo169–N117": 2.61, "Cl172–Hf103": 4.51, "Mo169–Cl172": 2.37, "N117–Hf103": 2.33}, "height_of_its_Mo_above_the_undisturbed_layer's_highest_heavy_atom_Å": -2.3, "bonded_neighbours_Å": {"Hf103": "O113 1.97, O90 2.04, O93 2.05, O105 2.09, O85 2.21, N117 2.33", "N117": "H124 1.02, C118 1.41, Hf103 2.33, Hf99 2.75, Mo169 2.61", "Mo169": "O170 1.69, O171 1.77, Cl173 2.24, Cl172 2.37, C123 2.48, N117 2.61", "Cl172": "Mo169 2.37"}, "bader_charges_e": {"Hf103": 2.67, "N117": -1.32, "Mo169": 2.46, "Cl172": -0.56}, "gap_eV": {"r²SCAN+rVV10": 0.96, "HSE06-D3(BJ)": 1.61}, "dipole_e_Å": -0.32}, {"state": "the products on the surface", "energy_eV": -0.39, "lengths_Å": {"Mo169–N117": 2.06, "Cl172–Hf103": 2.57, "Mo169–Cl172": 4.06, "N117–Hf103": 2.59}, "height_of_its_Mo_above_the_undisturbed_layer's_highest_heavy_atom_Å": -2.2, "other_changes_among_the_surface's_own_bonds": "Hf99–N117 parted", "bonded_neighbours_Å": {"Hf103": "O113 1.98, O93 2.00, O90 2.14, O105 2.18, O85 2.35, Cl172 2.57, N117 2.59", "N117": "H124 1.05, C118 1.43, Mo169 2.06, Hf103 2.59", "Mo169": "O170 1.66, O171 1.74, N117 2.06, Cl173 2.28, C118 2.41", "Cl172": "Hf103 2.57"}, "bader_charges_e": {"Hf103": 2.67, "N117": -1.24, "Mo169": 2.43, "Cl172": -0.7}, "gap_eV": {"r²SCAN+rVV10": 1.5, "HSE06-D3(BJ)": 2.25}, "dipole_e_Å": -0.22}, {"state": "the surface without what leaves", "energy_eV": 0.2, "lengths_Å": {"Cl172–Hf103": 2.53}, "bonded_neighbours_Å": {"Hf103": "O113 1.97, O93 2.03, O90 2.05, O105 2.14, O85 2.19, Cl172 2.53", "Cl172": "Hf103 2.53, Hf99 2.72"}, "bader_charges_e": {"Hf103": 2.64, "Cl172": -0.68}, "gap_eV": {"r²SCAN+rVV10": 2.72, "HSE06-D3(BJ)": 3.51}, "dipole_e_Å": -0.61}], "positions_Å": {"the reaction's top": "O85 2.73 6.45 14.62; O90 3.18 3.94 14.95; O93 4.93 7.03 15.77; Hf97 6.78 2.76 16.08; Hf99 1.59 2.75 15.83; Hf102 3.77 0.30 16.37; Hf103 3.79 5.39 16.25; O105 5.70 4.58 16.48; O113 2.35 6.43 17.13; N117 3.17 3.80 17.83; C118 2.44 3.80 19.03; C123 2.40 2.61 19.81; H124 3.31 2.82 17.56; Mo169 4.83 2.50 19.36; O170 6.08 2.96 18.32; O171 4.35 1.09 18.41; Cl172 4.88 4.55 20.54; Cl173 5.71 1.44 21.13"}, "notes_on_the_results": {"doubts": ["Its saddle is so flat that the precursor's and the reacting atoms' vibrations show no unstable mode, so it may be only a shoulder.", "The surface without what leaves was built afresh from the undisturbed layer, which gave a lower form than the search's own. No path to that form was searched."]}}], "not_searched": ["The layer leaves no site for exchange of its Cl with the face's N–H.", "The clean face's reaction MoO₂Cl₂ → MoO₂Cl(H)* + Cl*, with what it took from the face in brackets, in which further bonds part too wasn't searched here.", "The clean face's reaction MoO₂Cl₂ → MoO₂Cl* + Cl* wasn't searched here."], "rates": {"celsius": [250, 400, 550], "gas_pressure_Pa": 10, "log10_collisions_with_a_site_per_second": [4.2, 4.2, 4.1], "the_whole_molecule": {"vibrations": "estimated", "entropy_of_adsorption_J_per_mol_K_at_400_C_and_1_bar": -163, "desorption": {"log10_prefactor_per_second_at_400_C": 16.4, "arrhenius_activation_energy_eV_at_400_C": {"r²SCAN+rVV10": 0.46, "optB88-vdW": 0.5, "HSE06-D3(BJ)": 0.58}, "log10_rate_constant_per_second": {"r²SCAN+rVV10": [11.9, 13.0, "at once"], "rev-vdW-DF2": ["at once", "at once", "at once"], "optB88-vdW": [11.6, 12.7, "at once"], "HSE06-D3(BJ)": [10.8, 12.1, 12.9]}}, "log10_share_of_sites_taken_if_it_did_not_react": {"r²SCAN+rVV10": [-7.7, -8.8, -9.5], "rev-vdW-DF2": [-9.6, -10.3, -10.7], "optB88-vdW": [-7.4, -8.6, -9.3], "HSE06-D3(BJ)": [-6.6, -8.0, -8.8], "spread": [3.0, 2.3, 1.9]}}, "reactions": [{"equation": "O–H* + MoO₂Cl₂ → O–MoO₂Cl* + HCl"}, {"equation": "[C₆H₆N]* + MoO₂Cl₂ → Cl* + [C₆H₆N]MoO₂Cl, where the inhibitor's group is in square brackets", "vibrations": "estimated", "over_its_transition_state_from_the_bound_molecule": {"log10_prefactor_per_second_at_400_C": 11.8, "arrhenius_activation_energy_eV_at_400_C": {"r²SCAN+rVV10": 0.99, "rev-vdW-DF2": 1.15, "optB88-vdW": 1.14, "HSE06-D3(BJ)": 1.22}, "log10_rate_constant_per_second": {"r²SCAN+rVV10": [2.2, 4.4, 5.7], "rev-vdW-DF2": [0.8, 3.2, 4.8], "optB88-vdW": [0.8, 3.3, 4.8], "HSE06-D3(BJ)": [0.1, 2.7, 4.4], "spread": [2.1, 1.7, 1.3]}}, "log10_reverse_rate_constant_per_second": {"r²SCAN+rVV10": [5.2, 7.0, 8.1], "rev-vdW-DF2": [5.5, 7.2, 8.3], "optB88-vdW": [5.0, 6.9, 8.0], "HSE06-D3(BJ)": [3.7, 5.8, 7.2], "spread": [1.8, 1.4, 1.1]}, "log10_chance_that_a_colliding_molecule_reacts_before_it_leaves": {"r²SCAN+rVV10": [-9.7, -8.6, -7.8], "rev-vdW-DF2": [-13.1, -11.2, -10.0], "optB88-vdW": [-10.8, -9.4, -8.5], "HSE06-D3(BJ)": [-10.7, -9.4, -8.5], "spread": [3.4, 2.6, 2.2]}, "log10_rate_per_site_per_second_if_it_were_the_only_reaction": {"r²SCAN+rVV10": [-5.5, -4.4, -3.7], "rev-vdW-DF2": [-8.9, -7.1, -5.9], "optB88-vdW": [-6.6, -5.3, -4.4], "HSE06-D3(BJ)": [-6.5, -5.3, -4.4], "spread": [3.4, 2.7, 2.2]}}]}, "notes_on_the_results": {"doubts": ["D3's coefficients for Mo switch near these structures, by a step of about 0.15 eV for each such atom, so HSE06-D3(BJ)'s values are less sure."]}}, "on_the_layer_with_one_molecule_missing": {"doubts": ["Some of these results are doubtful; see the notes after them."], "the_layer_alone": {"room_above_the_roomiest_site_Å": 4.0, "gap_eV": {"r²SCAN+rVV10": 2.85, "HSE06-D3(BJ)": 3.65}, "band_edges_from_the_vacuum_eV": {"r²SCAN+rVV10": {"highest_filled": -5.37, "lowest_empty": -2.52}, "HSE06-D3(BJ)": {"highest_filled": -5.77, "lowest_empty": -2.12}}, "dipole_e_Å": -0.46}, "binding": {"value": {"quantity": "adsorption energy of the whole precursor, which is negative where it binds", "eV": {"r²SCAN+rVV10": -1.58, "HSE06-D3(BJ)": -1.66, "optB88-vdW": -1.39, "rev-vdW-DF2": -1.14, "ωB97M-V": -1.74}, "agreement": "The slab's 5 methods with dispersion agree on the sign, and span 0.60 eV, or 38% of r²SCAN+rVV10's value."}, "held_by": "bonding of its Mo to the face's O, bonding of its Cl to the face's Hf, bonding of its O to the face's Hf, bonding of its Mo to the face's N, hydrogen bonding of its O to an inhibitor's H and hydrogen bonding of its Cl to the face's H", "shortest_distances_Å": {"its O to the face's Hf": 2.49, "its Cl to the face's Hf": 2.8, "its Mo to the face's O": 2.03}, "height_of_its_Mo_above_the_undisturbed_layer's_highest_heavy_atom_Å": -2.6, "bader_charge_of_the_bound_molecule_e": -0.21, "notes": ["HSE06-D3(BJ)'s values are less sure, since the program warned of the bound precursor (dispersion reference change)."]}, "reactions": [{"sort": "exchange of its Cl with the face's N–H", "equation": "N–H* + MoO₂Cl₂ → N–MoO₂Cl* + HCl", "outcome": "DFT converged a saddle. On the way in between the inhibitors, the potential found no hump that lay above both its own top of the reaction and a level 1.1 eV under the gas.", "doubts": ["Some of these results are doubtful; see the notes after them."], "values": [{"quantity": "energy of the saddle, from the layer and the gas apart", "eV": {"r²SCAN+rVV10": -0.69, "HSE06-D3(BJ)": -0.71, "optB88-vdW": -0.47, "rev-vdW-DF2": -0.23, "ωB97M-V": -0.91}, "agreement": "The slab's 5 methods with dispersion agree on the sign, and span 0.68 eV, or 99% of r²SCAN+rVV10's value."}, {"quantity": "barrier, from the bound precursor to the saddle", "eV": {"r²SCAN+rVV10": 0.89, "HSE06-D3(BJ)": 0.96, "optB88-vdW": 0.92, "rev-vdW-DF2": 0.91, "ωB97M-V": 0.83}, "agreement": "The slab's 5 methods with dispersion span 0.13 eV, or 15% of r²SCAN+rVV10's value."}, {"quantity": "that top less the same reaction's on the clean face, each from its own reactants apart, in its own cell and at its own best site, which needn't be the same one", "eV": {"r²SCAN+rVV10": 0.16, "HSE06-D3(BJ)": 0.2, "optB88-vdW": 0.1, "rev-vdW-DF2": 0.2, "ωB97M-V": -0.06}, "agreement": "The slab's 5 methods with dispersion disagree on the sign, and span 0.26 eV, or 162% of r²SCAN+rVV10's value."}, {"quantity": "reaction energy with all the products on the surface, from the layer and the gas apart", "eV": {"r²SCAN+rVV10": -1.14, "HSE06-D3(BJ)": -1.18, "optB88-vdW": -0.95, "rev-vdW-DF2": -0.69, "ωB97M-V": -1.38}, "agreement": "The slab's 5 methods with dispersion agree on the sign, and span 0.69 eV, or 61% of r²SCAN+rVV10's value."}, {"quantity": "reaction energy with its last product in the gas, from the layer and the gas apart", "eV": {"r²SCAN+rVV10": -0.44, "HSE06-D3(BJ)": -0.55, "optB88-vdW": -0.31, "rev-vdW-DF2": -0.13, "ωB97M-V": -0.73}, "agreement": "The slab's 5 methods with dispersion agree on the sign, and span 0.60 eV, or 136% of r²SCAN+rVV10's value."}], "states": [{"state": "the reaction's top", "energy_eV": -0.69, "lengths_Å": {"H119–Cl162": 1.41, "Mo159–N117": 2.11, "N117–H119": 1.62, "Mo159–Cl162": 3.56}, "height_of_its_Mo_above_the_undisturbed_layer's_highest_heavy_atom_Å": -3.2, "bonded_neighbours_Å": {"N117": "H118 1.02, Mo159 2.11, Hf102 2.18, Hf100 2.50", "H119": "Cl162 1.41", "Mo159": "O161 1.67, O160 1.79, O116 1.98, O107 2.41, N117 2.11, Cl163 2.36", "Cl162": "H119 1.41, Hf102 2.84"}, "bader_charges_e": {"N117": -1.48, "H119": 0.37, "Mo159": 2.64, "Cl162": -0.47}, "gap_eV": {"r²SCAN+rVV10": 1.45, "HSE06-D3(BJ)": 2.23}, "dipole_e_Å": -0.56}, {"state": "the products on the surface", "energy_eV": -1.14, "lengths_Å": {"H119–Cl162": 1.33, "Mo159–N117": 2.05, "N117–H119": 3.08, "Mo159–Cl162": 3.68}, "height_of_its_Mo_above_the_undisturbed_layer's_highest_heavy_atom_Å": -3.2, "bonded_neighbours_Å": {"N117": "H118 1.02, Mo159 2.05, Hf102 2.17, Hf100 2.29", "H119": "Cl162 1.33", "Mo159": "O161 1.70, O160 1.79, O116 1.97, O107 2.39, N117 2.05, Cl163 2.36", "Cl162": "H119 1.33, Hf102 2.97"}, "bader_charges_e": {"N117": -1.46, "H119": 0.41, "Mo159": 2.65, "Cl162": -0.41}, "gap_eV": {"r²SCAN+rVV10": 1.37, "HSE06-D3(BJ)": 2.12}, "dipole_e_Å": -0.49}, {"state": "the surface without what leaves", "energy_eV": -0.44, "lengths_Å": {"Mo159–N117": 2.05}, "height_of_its_Mo_above_the_undisturbed_layer's_highest_heavy_atom_Å": -3.2, "bonded_neighbours_Å": {"N117": "H118 1.02, Mo159 2.05, Hf102 2.15, Hf100 2.31", "Mo159": "O161 1.67, O160 1.80, O116 2.00, O107 2.43, N117 2.05, Cl163 2.37"}, "bader_charges_e": {"N117": -1.46, "Mo159": 2.64}, "gap_eV": {"r²SCAN+rVV10": 1.75, "HSE06-D3(BJ)": 2.5}, "dipole_e_Å": -0.51}], "positions_Å": {"the reaction's top": "Hf100 1.73 7.89 15.94; Hf101 -1.46 10.65 16.40; Hf102 3.78 10.59 16.27; O107 0.52 9.61 16.33; O116 2.12 11.56 17.21; N117 2.85 9.24 17.71; H118 3.13 8.41 18.22; H119 3.84 10.19 18.59; Mo159 1.25 10.36 18.51; O160 -0.36 11.08 18.22; O161 1.76 10.90 20.01; Cl162 4.67 11.30 18.87; Cl163 0.49 8.21 19.14"}, "notes_on_the_results": {"doubts": ["Its saddle wasn't followed down to the reactants and the products."]}}, {"sort": "exchange of its Cl with the face's O–H", "equation": "O–H* + MoO₂Cl₂ → O–MoO₂Cl* + HCl"}, {"sort": "an attack at the N that anchors the inhibitor, with a ligand going to the face's Hf", "equation": "[C₆H₆N]* + MoO₂Cl₂ → Cl* + [C₆H₆N]MoO₂Cl"}], "not_searched": ["The clean face's reaction MoO₂Cl₂ → MoO₂Cl(H)* + Cl*, with what it took from the face in brackets, in which further bonds part too wasn't searched here.", "The clean face's reaction MoO₂Cl₂ → MoO₂Cl* + Cl* wasn't searched here."], "rates": {"celsius": [250, 400, 550], "gas_pressure_Pa": 10, "log10_collisions_with_a_site_per_second": [4.2, 4.2, 4.1], "the_whole_molecule": {"vibrations": "estimated", "entropy_of_adsorption_J_per_mol_K_at_400_C_and_1_bar": -205, "desorption": {"log10_prefactor_per_second_at_400_C": 18.6, "arrhenius_activation_energy_eV_at_400_C": {"r²SCAN+rVV10": 1.56, "rev-vdW-DF2": 1.12, "optB88-vdW": 1.37, "HSE06-D3(BJ)": 1.65, "ωB97M-V": 1.72}, "log10_rate_constant_per_second": {"r²SCAN+rVV10": [3.5, 6.9, 9.0], "rev-vdW-DF2": [7.8, 10.2, 11.7], "optB88-vdW": [5.4, 8.4, 10.2], "HSE06-D3(BJ)": [2.7, 6.3, 8.5], "ωB97M-V": [2.0, 5.7, 8.1], "spread": [5.8, 4.5, 3.6]}}, "log10_share_of_sites_taken_if_it_did_not_react": {"r²SCAN+rVV10": [-0.1, -2.8, -4.9], "rev-vdW-DF2": [-3.6, -6.1, -7.6], "optB88-vdW": [-1.2, -4.2, -6.1], "HSE06-D3(BJ)": [0.0, -2.1, -4.4], "ωB97M-V": [0.0, -1.6, -3.9], "spread": [3.6, 4.5, 3.7]}}, "reactions": [{"equation": "N–H* + MoO₂Cl₂ → N–MoO₂Cl* + HCl", "vibrations": "calculated and from the clean face and estimated", "over_its_transition_state_from_the_bound_molecule": {"log10_prefactor_per_second_at_400_C": 13.2, "arrhenius_activation_energy_eV_at_400_C": {"r²SCAN+rVV10": 0.9, "rev-vdW-DF2": 0.91, "optB88-vdW": 0.92, "HSE06-D3(BJ)": 0.96, "ωB97M-V": 0.83}, "log10_rate_constant_per_second": {"r²SCAN+rVV10": [4.6, 6.5, 7.7], "rev-vdW-DF2": [4.5, 6.4, 7.7], "optB88-vdW": [4.3, 6.3, 7.6], "HSE06-D3(BJ)": [4.0, 6.0, 7.3], "ωB97M-V": [5.2, 7.0, 8.1], "spread": [1.2, 1.0, 0.8]}}, "log10_reverse_rate_constant_per_second": {"r²SCAN+rVV10": [8.3, 9.2, 9.8], "rev-vdW-DF2": [8.2, 9.1, 9.7], "optB88-vdW": [8.0, 9.0, 9.6], "HSE06-D3(BJ)": [8.1, 9.0, 9.7], "ωB97M-V": [8.1, 9.1, 9.7], "spread": [0.3, 0.2, 0.2]}, "desorption_of_its_by_product": {"log10_prefactor_per_second_at_400_C": 15.5, "arrhenius_activation_energy_eV_at_400_C": {"r²SCAN+rVV10": 0.61, "rev-vdW-DF2": 0.48, "optB88-vdW": 0.55, "HSE06-D3(BJ)": 0.55, "ωB97M-V": 0.56}, "log10_rate_constant_per_second": {"r²SCAN+rVV10": [9.5, 10.9, 11.7], "rev-vdW-DF2": [10.8, 11.9, 12.5], "optB88-vdW": [10.2, 11.4, 12.1], "HSE06-D3(BJ)": [10.2, 11.4, 12.1], "ωB97M-V": [10.0, 11.3, 12.0], "spread": [1.3, 1.0, 0.8]}}, "log10_chance_that_a_colliding_molecule_reacts_before_it_leaves": {"r²SCAN+rVV10": [0.0, -0.6, -1.3], "rev-vdW-DF2": [-3.3, -3.8, -4.1], "optB88-vdW": [-1.1, -2.1, -2.6], "HSE06-D3(BJ)": [0.0, -0.5, -1.2], "ωB97M-V": [0.0, 0.0, -0.3], "spread": [3.3, 3.8, 3.8]}, "log10_rate_per_site_per_second_if_it_were_the_only_reaction": {"r²SCAN+rVV10": [4.0, 3.6, 2.8], "rev-vdW-DF2": [0.9, 0.3, 0.0], "optB88-vdW": [3.1, 2.1, 1.5], "HSE06-D3(BJ)": [3.8, 3.7, 2.9], "ωB97M-V": [4.2, 4.1, 3.8], "spread": [3.3, 3.8, 3.8]}}, {"equation": "O–H* + MoO₂Cl₂ → O–MoO₂Cl* + HCl"}, {"equation": "[C₆H₆N]* + MoO₂Cl₂ → Cl* + [C₆H₆N]MoO₂Cl, where the inhibitor's group is in square brackets", "note": "Its energy rises all the way to its products, with no transition state.", "vibrations": "estimated", "log10_chance_that_a_colliding_molecule_reacts_before_it_leaves": {"r²SCAN+rVV10": [-0.2, -0.1, -0.1], "rev-vdW-DF2": [-0.1, -0.1, -0.3], "optB88-vdW": [-0.6, -0.4, -0.3], "HSE06-D3(BJ)": [-0.4, -0.3, -0.2], "ωB97M-V": [-0.7, -0.4, -0.3], "spread": [0.6, 0.3, 0.2]}, "log10_rate_per_site_per_second_if_it_were_the_only_reaction": {"r²SCAN+rVV10": [3.6, 4.0, 4.0], "rev-vdW-DF2": [4.2, 4.1, 3.8], "optB88-vdW": [3.6, 3.8, 3.8], "HSE06-D3(BJ)": [2.5, 3.9, 3.9], "ωB97M-V": [1.4, 3.7, 3.8], "spread": [2.8, 0.4, 0.2]}}]}, "notes_on_the_results": {"doubts": ["D3's coefficients for Mo switch near these structures, by a step of about 0.13 eV for each such atom, so HSE06-D3(BJ)'s values are less sure."]}}, "run_times": ["annealing of the layer with the learned potential PET-MAD and D3(BJ), 2 runs (158 to 168 atoms): 445 to 882 s each on 16 vCPUs (AMD EPYC, Intel Xeon).", "search for the precursor's poses on the layer with the learned potential PET-MAD and D3(BJ), 2 runs (163 to 173 atoms): 527 to 925 s each on 16 vCPUs (Intel Xeon).", "search for the precursor's reaction in the layer with the learned potential PET-MAD and D3(BJ), 5 runs (163 to 173 atoms): 2,031 to 3,939 s each on 16 vCPUs (AMD EPYC, Intel Xeon).", "r²SCAN+rVV10 relaxation of a molecule in the DFT code, with the learned potential PET-MAD choosing the steps, 4 runs (2 to 17 atoms): 15 to 98 s each on 8 vCPUs (AMD EPYC, Intel Xeon).", "r²SCAN+rVV10 single point of a molecule in the DFT code, with a search for lower electronic states, 4 runs (2 to 17 atoms): 16 to 178 s each on 8 vCPUs (AMD EPYC, Intel Xeon).", "r²SCAN+rVV10 relaxation, with the learned potential PET-MAD choosing the steps, 25 runs (146 to 173 atoms): 42 to 872 s each on 16 vCPUs (AMD EPYC, Intel Xeon).", "anneals by molecular dynamics, and relaxations with a learned potential, and not DFT, 7 runs (163 to 173 atoms): 46 to 191 s each on one shared H100.", "r²SCAN+rVV10 single point, with a search for lower electronic states, 19 runs (146 to 173 atoms): 196 to 987 s each on 16 vCPUs (AMD EPYC, Intel Xeon).", "r²SCAN+rVV10 search for a saddle in the DFT code, with the learned potential PET-MAD choosing the steps, 4 runs (163 to 173 atoms): 138 to 3,800 s each on 16 vCPUs (AMD EPYC, Intel Xeon).", "rev-vdW-DF2 single point, with a search for lower electronic states, 4 runs (146 to 168 atoms): 57 to 111 s each on 16 vCPUs (AMD EPYC).", "optB88-vdW single point, with a search for lower electronic states, 4 runs (146 to 168 atoms): 60 to 168 s each on 16 vCPUs (AMD EPYC, Intel Xeon).", "HSE06-D3(BJ) single point, with a search for lower electronic states, 4 runs (146 to 168 atoms): 408 to 1,678 s each on 16 vCPUs (AMD EPYC, Intel Xeon).", "rev-vdW-DF2 single point of a molecule in the DFT code, with a search for lower electronic states, 4 runs (2 to 17 atoms): 15 to 78 s each on 8 vCPUs (AMD EPYC, Intel Xeon).", "optB88-vdW single point of a molecule in the DFT code, with a search for lower electronic states, 4 runs (2 to 17 atoms): 11 to 80 s each on 8 vCPUs (AMD EPYC, Intel Xeon).", "HSE06-D3(BJ) single point of a molecule in the DFT code, with a search for lower electronic states, 2 runs (2 to 5 atoms): 14 to 23 s each on 8 vCPUs (AMD EPYC).", "HSE06-D3(BJ) single point of a molecule in the DFT code, with a search for lower electronic states, 2 runs (17 atoms): 58 to 62 s each on 16 vCPUs (AMD EPYC, Intel Xeon).", "rev-vdW-DF2 single points on 6 structures in the DFT code, with a search for lower electronic states (173 atoms): 441 s on 16 vCPUs (AMD EPYC).", "optB88-vdW single points on 6 structures in the DFT code, with a search for lower electronic states (173 atoms): 444 s on 16 vCPUs (AMD EPYC).", "HSE06-D3(BJ) single points on 6 structures in the DFT code, with a search for lower electronic states (173 atoms): 7,225 s on 16 vCPUs (Intel Xeon).", "r²SCAN+rVV10 force constants by finite differences in the DFT code, 4 runs (158 to 173 atoms): 504 to 2,632 s each on 16 vCPUs (AMD EPYC, Intel Xeon).", "r²SCAN+rVV10 force constants by finite differences in the DFT code (5 atoms): 143 s on 8 vCPUs (AMD EPYC).", "r²SCAN+rVV10 held relaxation, with the learned potential PET-MAD choosing the steps, 3 runs (163 atoms): 65 to 340 s each on 16 vCPUs (AMD EPYC, Intel Xeon).", "ωB97M-V single point, with a search for lower electronic states, 3 runs (146 to 158 atoms): 1,438 to 1,799 s each on 16 vCPUs (AMD EPYC).", "ωB97M-V single point of a molecule in the DFT code, with a search for lower electronic states, 2 runs (2 to 5 atoms): 35 to 38 s each on 8 vCPUs (AMD EPYC).", "ωB97M-V single point of a molecule in the DFT code, with a search for lower electronic states (17 atoms): 330 s on 16 vCPUs (Intel Xeon).", "rev-vdW-DF2 single points on 9 structures in the DFT code, with a search for lower electronic states (163 atoms): 1,689 s on 16 vCPUs (Intel Xeon).", "optB88-vdW single points on 9 structures in the DFT code, with a search for lower electronic states (163 atoms): 1,090 s on 16 vCPUs (Intel Xeon).", "HSE06-D3(BJ) single points on 9 structures in the DFT code, with a search for lower electronic states (163 atoms): 5,405 s on 16 vCPUs (AMD EPYC).", "ωB97M-V single points on 9 structures in the DFT code, with a search for lower electronic states (163 atoms): 14,481 s on 16 vCPUs (AMD EPYC)."]}